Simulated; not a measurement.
{"formula": "CsLaP4O12", "space_group": "P2_1", "property": "band gap under pressure", "method": {"name": "r²SCAN, from cells of slightly less and more volume with the shape and atoms relaxed, at 0 K", "program": "dft", "known_error": "In our tests of r²SCAN on nine mostly stiff crystals without moments, the gap's dE/d ln V was on average 1.0 eV from the measured one and its dE/dP 7 meV per GPa, though a soft crystal's error per GPa can be many times that."}, "notes": ["The remaining notes are on the crystal's structure and ground state.", "The gap in r²SCAN is typically 20 to 30% too narrow, by our tests."], "caution": "Some of these results are doubtful; see the notes after them.", "values": {"gap_slope_with_pressure_meV_per_GPa": null, "gap_slope_with_log_volume_eV": null, "least_direct_gap_slope_with_log_volume_eV": null, "hydrostatic_bulk_modulus_GPa": 45.2}, "structure": {"cell": {"a": 7.262, "b": 9.34, "c": 8.883, "beta": 99.41}, "sites": [["Cs", "2a", 0.173, 0.0025, 0.1777], ["La", "2a", 0.2968, 0.837, 0.6973], ["P", "2a", 0.1479, 0.4621, 0.5441], ["P", "2a", 0.1956, 0.41, 0.2278], ["P", "2a", 0.4158, 0.6111, 0.072], ["P", "2a", 0.4392, 0.2299, 0.6267], ["O", "2a", 0.0038, 0.8674, 0.8161], ["O", "2a", 0.0355, 0.8883, 0.4897], ["O", "2a", 0.1591, 0.5979, 0.6316], ["O", "2a", 0.2281, 0.4917, 0.3893], ["O", "2a", 0.2291, 0.5382, 0.1157], ["O", "2a", 0.2926, 0.3546, 0.6406], ["O", "2a", 0.3445, 0.2999, 0.2312], ["O", "2a", 0.3458, 0.0893, 0.5931], ["O", "2a", 0.3557, 0.6826, 0.924], ["O", "2a", 0.424, 0.783, 0.4676], ["O", "2a", 0.427, 0.0068, 0.9102], ["O", "2a", 0.4559, 0.7346, 0.1984]], "relaxed_in": "r²SCAN", "starting_structure": "a measured one from the Crystallography Open Database"}, "ground_state": {"method": "r²SCAN", "program": "dft", "energy_above_hull_meV_per_atom": 0, "band_gap_eV": 6.07, "magnetic_order": "none"}, "notes_on_the_results": {"notes": ["With 2% less and more volume (steps of 0.02 in ln V), and the shape and atoms relaxed, the pressure changes by +0.90 and −0.90 GPa, which is a bulk modulus of 45.2 GPa. Each 1% of volume changes a by 0.29%, b by 0.30% and c by 0.42%, and the angles too.", "The r²SCAN gap changes by +62 meV when squeezed and by −172 meV when stretched. Those make no single slope. The squeezed side alone gives a dE/d ln V of −3.09 eV and the stretched side −8.61, and neither counts as a result.", "The least direct gap changes by +73 meV when squeezed and by −171 meV when stretched. Those make no single slope. The squeezed side alone gives a dE/d ln V of −3.64 eV and the stretched side −8.55, and neither counts as a result."]}, "run_times": {"this_property": ["r²SCAN relaxation in a fixed cell, 7 runs (36 atoms, 60 k-points): from 23 s (1 step) to 2.8 min (9 steps) on 16 vCPUs, summing to 11 min.", "r²SCAN single point with band energies, 3 runs (36 atoms, 16 k-points): from 38 s to 43 s (both of those: bands at 59 k-points) on 16 vCPUs, summing to 2.0 min.", "Together these used 3.4 vCPU-hours."]}}